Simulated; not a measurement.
{"formula": "Ce4N2Se3", "space_group": "Pnma", "property": "refractive index and optical absorption", "method": {"name": "r²SCAN by independent particles, moved to HSE06's gap, without excitons, local fields, phonons or spin–orbit coupling", "program": "dft", "known_error": "We have no test on magnets, and in our tests on 54 other crystals with direct gaps over 1.2 eV, it missed the refractive index measured below the gap by 3% on average."}, "notes": ["Spin–orbit coupling, which is left out, splits a partly filled f shell, and may change the gap and this spectrum markedly.", "The onsets share the error of HSE06's gap. We have no test on such magnets, and in our tests on 44 magnetic insulators of 3d metals HSE06 missed the measured gap by 0.7 eV on average.", "The remaining notes are on the crystal's structure and ground state.", "r²SCAN leaves the 4f electron of trivalent Ce at the Fermi level, which can make an insulator a metal. A partly filled 4f shell has several states in r²SCAN, and a calculation can end in one that is up to 0.1 eV per atom above the lowest.", "Beside the open 4f shell of trivalent Ce, Eu or Yb, the gap in r²SCAN usually opens at the 4f levels, and was 4 to 8 times too narrow in our tests on five oxides.", "r²SCAN can choose the wrong magnetic order, or give one to a crystal that really has none."], "caution": "Some of these results are doubtful; see the notes after them.", "values": {"refractive_index_at_long_wavelengths": 2.62, "electronic_permittivity": 6.89, "refractive_index_at_589_nm": 2.81, "refractive_index_at_589_nm_by_polarisation": {"along a": 2.83, "along b": 2.88, "along c": 2.79}, "birefringence_at_long_wavelengths": 0.028, "birefringence_at_589_nm": 0.092, "abbe_number": null, "onset_of_direct_absorption_at_1_per_μm_eV": 1.81, "onset_above_band_gap_eV": 0.06, "onset_of_direct_absorption_at_10_per_μm_eV": 1.92, "direct_absorption_at_589_nm_per_μm": 18, "efficiency_of_an_ideal_solar_cell_0.5_μm_thick_by_direct_absorption_percent": 25.8}, "structure": {"cell": {"a": 7.034, "b": 11.407, "c": 10.917}, "sites": [["Ce", "4c", 0.0992, 0.25, 0.1649], ["Ce", "4c", 0.2112, 0.25, 0.5321], ["Ce", "8d", 0.1602, 0.0516, 0.8856], ["N", "8d", 0.0557, 0.6214, 0.9652], ["Se", "4c", 0.4215, 0.25, 0.7657], ["Se", "8d", 0.0634, 0.5816, 0.6371]], "relaxed_in": "r²SCAN", "starting_structure": "a calculated one from the Materials Project"}, "ground_state": {"method": "r²SCAN", "program": "dft", "energy_above_hull_meV_per_atom": 0, "magnetic_order": "ferromagnetic", "kind_of_order_is_decided_in_this_method": false}, "notes_on_the_results": {"notes": ["Every transition is moved up by 1.51 eV, which makes the least direct gap 1.79 eV, as in HSE06. The band gap in HSE06 is 1.75 eV, and without phonons nothing is absorbed between the two.", "The transition across r²SCAN's least direct gap, at Γ, is weak: its Kane energy 2|p|²/m is 0.03 eV, as a mean over polarisations (0.07 along a, 0.00 along b and 0.02 along c). That is summed over the 4 transitions within about 0.03 eV of the lowest. The first transition at that point whose mean Kane energy is 1 eV or more lies 2.39 eV higher.", "Some polarisation reaches 1 per μm at 1.79 eV, and at 1.88 eV all of them do, a spread of 0.09 eV. By axis, it is first reached at 1.79 eV along a, 1.88 eV along b and 1.83 eV along c.", "Up to 9 eV, the mean ε₂, smoothed by 0.1 eV, has peaks of 4.2 at 2.1 eV and 8.3 at 7.0 eV.", "Light of 589 nm lies above the direct gap, so the index there is the real part of a complex one, which we haven't tested and which can change fast with the wavelength. The mean index doesn't rise from 656 nm to 486, where it is 3.39 and 2.36, so it has no Abbe number.", "Sunlight (AM1.5G) offers 20.9 mA/cm² above the band gap of 1.75 eV, of which a film 500 nm thick on a mirror, with no reflection at its front, absorbs 19.3. With only the radiative loss of a perfect absorber with that gap, a film's efficiency would be 25.8%. That is as uncertain as the absorption near the edge.", "The shift exceeds the gap that it corrects, so the strength of the absorption near the edge is uncertain. Where that absorption is strong, the index is uncertain too, even at long wavelengths. In a magnet one shift for all transitions is crude, and those within an ion's own shell, which colour many such crystals, are missing. r²SCAN misplaces the f levels of Ce, so the transitions from or to them are unreliable.", "The remaining notes are on the crystal's structure and ground state.", "The magnetic order is undecided, since the lowest states are too close to rank with confidence."]}, "run_times": {"this_property": ["HSE06 single point with band energies, 2 runs (36 atoms, 8 k-points, bands at 7 k-points, spin-polarised): 54 min to 1.7 h each on 32 vCPUs (Intel Xeon).", "PBEsol+U single point, with its SCF unconverged, 2 runs (36 atoms, 4 k-points, spin-polarised): 9.0 to 13 min each on 4 vCPUs (Intel Xeon).", "PBEsol+U single point (36 atoms, 4 k-points, spin-polarised): 24 min on 16 vCPUs (Intel Xeon).", "PBEsol+U search for the lowest filling of the orbitals, with its SCF unconverged (36 atoms, 4 k-points, spin-polarised, light settings): 5.4 min on 4 vCPUs (Intel Xeon).", "r²SCAN single point with independent-particle optics, with its SCF unconverged, 2 runs (36 atoms, 48 k-points, spin-polarised): 13 min (1 k-point for the optics, 237 empty bands) and 16 min (352 empty bands) on 16 vCPUs (Intel Xeon).", "r²SCAN single point with independent-particle optics, 2 runs (36 atoms, 48 k-points, spin-polarised): 9.7 min (1 k-point for the optics, 237 empty bands) and 64 min (352 empty bands, k·p interpolation between the k-points) on 32 vCPUs (AMD EPYC).", "Together these used 138 vCPU-hours."]}}